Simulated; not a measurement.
{"formula": "YRhSn", "space_group": "P-62m", "property": "surface energy and work function", "of": {"face": "(1 0 -1 0)", "termination": "Y, with Rh at 0.47 Å beneath it as cut"}, "method": {"name": "r²SCAN on a slab", "program": "dft", "known_error": "In our r²SCAN tests, work functions were 0.2 eV too low on average and up to 0.7 (37 faces of 16 crystals), and five elements' mean surface energies within 21% of measurement; compounds' are untested."}, "notes": ["The surface stress is rough: in our test on one face of a metal, it went from 0.8 to 1.9 N/m with the mesh and the thickness.", "The cut breaks 13.9 Y–Rh (2.98 Å), 13.9 Y–Sn (3.15 Å) and 6.9 Rh–Sn (2.83 Å) bonds per nm², for the two new faces together.", "The slab is bare and stoichiometric. A learned potential (PET-OMat) chose its cut and starting positions, from which r²SCAN relaxed it. A reconstruction may have been missed, and no other thickness was tried.", "The values leave out spin–orbit coupling."], "values": {"surface_energy_J_per_m2": 1.4, "work_function_eV": 3.5, "tensile_surface_stress_averaged_over_directions_N_per_m": 1.4, "outer_atoms_move_out_from_slab_middle_A": {"Y": -0.21}}, "structure": {"cell": {"a": 7.556, "c": 3.812}, "sites": [["Y", "3f", 0.4056, 0, 0], ["Rh", "1a", 0, 0, 0], ["Rh", "2d", "1/3", "2/3", 0.5], ["Sn", "3g", 0.7383, 0, 0.5]], "relaxed_in": "r²SCAN", "starting_structure": "a calculated one from the Materials Project", "slab": {"atoms": 18, "thickness_A": 13.1, "surface_cell": {"a": 3.81, "b": 7.56, "gamma": 90.0}}}, "ground_state": {"method": "r²SCAN", "program": "dft", "energy_above_hull_meV_per_atom": 0, "magnetic_order": "none"}, "notes_on_the_results": {"notes": ["Another cut of this face gives 1.4 J/m²."]}, "run_times": {"this_property": ["The learned potential PET-OMat, first guess at the structure, which DFT may not use (9 atoms): 7 s on 4 vCPUs (Intel Xeon).", "The learned potential PET-OMat, screening and relaxations of candidate slabs, 3 runs (at most 112 atoms): from 32 s (1 face) to 3.7 min (11 faces) on 16 vCPUs (AMD EPYC), summing to 5.1 min.", "r²SCAN relaxation in a fixed cell, 4 runs (cell with vacuum): from 21 s (27 atoms, 25 k-points, 5 steps) to 2.9 min (36 atoms, 25 k-points, 7 steps) on 16 vCPUs, summing to 5.7 min.", "r²SCAN single point, 5 runs: from 34 s (27 atoms, 64 k-points, cell with vacuum) to 2.5 min (36 atoms, 60 k-points, cell with vacuum) on 16 vCPUs (Intel Xeon), summing to 6.6 min.", "r²SCAN single point, 3 runs (9 atoms): from 37 s (1,088 k-points) to 3.1 min (1,225 k-points) on 4 vCPUs (Intel Xeon), summing to 6.6 min.", "Together these used 5.1 vCPU-hours.", "These runs were for 4 cuts of its faces together."]}}